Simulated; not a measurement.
{"title": "Electromigration barriers: the Al vacancy on RhAl(211)", "crystal": {"formula": "RhAl", "structure": "CsCl type", "space group": "Pm-3m (221)", "r²SCAN conventional cell's edges in Å, and its angles": [2.978, 2.978, 2.978, 90.0, 90.0, 90.0]}, "face": "An ideal cut, bare and relaxed, with no search for a reconstruction or segregation. It has Al and Rh outermost.", "method": "Plane-wave PAW DFT, in a periodic slab of 64 atoms, 8.4 Å thick, with its lowest layers held, about 15 Å of vacuum and a dipole correction, at the perfect crystal's lattice at 0 K, with no spin–orbit coupling or zero-point energy. The learned potential PET-MAD proposed the starting structures, and gives none of the values. Structures and vibrations are r²SCAN's, without spin, with 0.25 eV of Gaussian smearing and k-points about 0.21 Å⁻¹ apart. Energies are single points on an interpolated mesh that is twice as fine, extrapolated from 0.15 eV of smearing to none, each with a search for lower electronic and magnetic states at 0.32 Å⁻¹. PBEsol and RPBE take those structures, scaled to their own volumes of the crystal. The smooth cutoff's middle is 450 eV in r²SCAN and 360 eV in the others.", "lab_check": "This method missed its lab check. The main method differed from 11 measured barriers of a metal's own adatom, on faces of Al, Cu, Ir, Rh and W, by 22% on average (9 too high), and gave no value for 1 more. Our limit for passing is 20%. Vacancies, formation energies and compounds' faces are unchecked.", "our_tests": "In r²SCAN, on pure metals, larger slabs moved 47 defects' easiest barriers on average by 5% of their mean size (0.29 eV at most, and 8 by over 10%), their formation energies by 10% (0.22 eV, and 22), and 39 activation energies by 4% (0.28 eV, and 7). Denser k-points moved barriers and activation energies by under 1% on average, and δD's prefactor by up to twofold. Compounds' faces weren't tested so. A search can miss a lower form or route. ", "about": "As this defect travels it carries 1 Al atom the other way. A migration barrier is the highest saddle of the lowest route found on which the defect advances without end, over the lowest form that has the same atoms, which needn't lie on that route. How much it carries depends on its number too, so the activation energy adds its formation energy, with atoms taken from or given to the bulk. That is an effective energy at 300 °C, with the chemical potentials that the bulk's single defects set at the exact composition. δD is its number per area in equilibrium, with its vibrations' entropy, times its diffusion coefficient and an atom's volume, on a terrace with no steps or thermal expansion. Neither δD nor the activation energy is given where it forms for under 0.15 eV in this slab, since a face with so cheap a defect wouldn't stay as it was cut. Rates are from classical harmonic transition-state theory, with the forms in equilibrium with each other, and are poor for barriers under about 0.15 eV. All methods use r²SCAN's vibrations of all the free atoms, in which any mode under 0.8 THz counts as that, but for a saddle's unstable one. Diffusion is that of a walk on the listed hops. A hop with no prefactor of its own takes that of r²SCAN's limiting one, and a form with no vibrations of its own takes the entropy of r²SCAN's lowest. The walk's count of parallel paths can be threefold off. The temperatures stand for a working chip, an accelerated test and the hottest step in making its wiring, at zero pressure. The current's force isn't calculated here. Lengths are in Å, volumes in Å³, charges in e and moments in μB. Bader charges are rough, and are left out where the program found their basins unstable.", "search": {"about": "The potential tried hops of near atoms of either element into an empty site, and of two in a chain where one alone fell back. The defect had to stay within about 5 Å across, with at most three further misplaced atoms or empty sites, and no deeper than 1.6 Å. That width left out its displaced neighbours. A second search, from another seed, went on from the first. It sought no saddle over 7 eV. r²SCAN screened the likely hops by single points, and refined the lowest routes by climbing-image elastic bands.", "on the potential": {"forms": 19, "elastic bands": 86}, "in r²SCAN": {"single points": 8, "relaxations": 2, "elastic bands": 2}}, "supercell": [[8.4246, -5.159, 0.0], [8.4246, 5.159, 0.0], [0.0, 0.0, 24.0]], "top layers of the clean face, in r²SCAN": {"Al": {"mean Bader charge": 1.79}, "Rh": {"mean Bader charge": -1.98}}, "forms, with energies over each method's lowest": [{"form": 1, "energy, eV": {"r²SCAN": 0.0, "PBEsol": 0.0, "RPBE": 0.0}, "in r²SCAN": {"parts": [{"part": "Al vacancy", "site's depth under the top": 0.0, "neighbours": {"Rh": "1 at 2.50, 2 at 2.56, 1 at 2.67, 1 at 2.72", "Al": "3 at 2.87"}, "neighbours in the perfect cell": {"Rh": "2 at 2.52, 1 at 2.54, 1 at 2.57, 1 at 2.59", "Al": "3 at 2.92"}, "neighbours' mean Bader charges": {"Rh": -1.75, "Al": 1.97}}], "structure": {"elements, in order": "Al12Rh12Al19Rh20", "positions": [[2.1061, 0.8598, 6.5], [8.4246, -2.5795, 7.716], [10.5307, -0.8598, 8.932], [6.3184, 0.8598, 6.5], [4.2123, 2.5795, 7.716], [14.743, -0.8598, 8.932], [10.5307, 0.8598, 6.5], [8.4246, 2.5795, 7.716], [2.1061, -0.8598, 8.932], [14.743, 0.8598, 6.5], [4.2123, -2.5795, 7.716], [6.3184, -0.8598, 8.932], [10.5307, -1.7197, 6.5], [0.0, 0.0, 7.716], [10.5307, -3.4393, 8.932], [6.3184, 3.4393, 6.5], [4.2123, 0.0, 7.716], [6.3184, 1.7197, 8.932], [10.5307, 3.4393, 6.5], [8.4246, 0.0, 7.716], [10.5307, 1.7197, 8.932], [6.3184, -1.7197, 6.5], [12.6369, 0.0, 7.716], [6.3184, -3.4393, 8.932], [8.4245, -4.3204, 10.1458], [10.5189, -2.6129, 11.3848], [8.4245, -0.9405, 12.6001], [2.0468, 0.8013, 13.8666], [4.2125, 0.8241, 10.1025], [6.3159, 2.5469, 11.3775], [12.618, -0.9075, 12.5726], [6.2951, 0.7883, 13.8596], [4.2014, 2.5417, 14.8973], [8.4246, 0.8245, 10.105], [10.5335, 2.5471, 11.3775], [8.425, 4.2577, 12.5739], [10.5552, 0.7873, 13.8608], [8.4245, 2.5111, 14.9077], [12.637, 0.824, 10.1024], [6.3308, -2.6132, 11.3846], [4.2311, -0.9075, 12.5725], [14.8027, 0.8017, 13.866], [12.6487, 2.5422, 14.8965], [8.4246, -1.7453, 10.1453], [2.116, -0.0313, 11.3405], [8.4252, -3.482, 12.5614], [10.5436, -1.7959, 13.7449], [8.4238, 4.9568, 14.8622], [12.6328, -1.7523, 10.1495], [6.3239, -0.0228, 11.3316], [4.2088, 1.6623, 12.5081], [6.3015, 3.3257, 13.7625], [4.1674, -0.0286, 14.8418], [8.4247, 3.4088, 10.155], [10.5254, -0.0228, 11.332], [8.4249, 1.6552, 12.5127], [10.5478, 3.3246, 13.763], [8.4246, 0.0258, 14.8369], [4.2163, -1.7524, 10.1494], [14.7336, -0.0315, 11.3405], [12.6405, 1.6619, 12.5078], [6.3059, -1.7955, 13.7449], [12.6835, -0.0279, 14.8421]]}}}, {"form": 2, "energy, eV": {"r²SCAN": 1.01, "RPBE": 0.99}, "in r²SCAN": {"parts": [{"part": "Al vacancy", "site's depth under the top": 1.0}]}}], "hops, with energies likewise": [{"hop": 1, "from form": 1, "to form": 2, "moves": ["Al goes 2.82 Å, from Al's site to Al's site"], "saddle, eV": {"r²SCAN": 1.66, "PBEsol": 1.64, "RPBE": 1.57}, "r²SCAN Vineyard prefactor from form 1, THz": 19.0}, {"hop": 2, "from form": 1, "to form": 2, "moves": ["Al goes 4.15 Å, from Al's site to Al's site"], "saddle, eV": {"r²SCAN": 2.91, "PBEsol": 2.9, "RPBE": 2.68}, "r²SCAN Vineyard prefactor from form 1, THz": 90.0}], "directions": {"along [01-1]": {"the hops in one period of r²SCAN's route, each in some orientation and sense": [1, 1], "limiting hop": {"r²SCAN": 1, "PBEsol": 1, "RPBE": 1}, "migration barrier, eV": {"r²SCAN": 1.66, "PBEsol": 1.64, "RPBE": 1.57, "spread": "0.10 eV, or 6% of their mean size"}, "activation energy, with its formation, eV": {"r²SCAN": 2.89, "PBEsol": 2.92, "RPBE": 2.59, "spread": "0.33 eV, or 12% of their mean size"}, "rates": {"r²SCAN unstable mode, i THz": 4.2, "r²SCAN Vineyard prefactor from form 1, in the fixed cell, THz": 19.0, "log10 of the passages over one such saddle each way, per second, over the number of defects in the lowest form": {"100 °C": {"r²SCAN": -9.2, "PBEsol": -8.8, "RPBE": -7.9, "spread": 1.3}, "300 °C": {"r²SCAN": -1.3, "PBEsol": -1.1, "RPBE": -0.5, "spread": 0.8}, "400 °C": {"r²SCAN": 0.8, "PBEsol": 1.0, "RPBE": 1.6, "spread": 0.8}}}, "log10 of the defect's own diffusion coefficient at 300 °C, in cm²/s": {"r²SCAN": -16.4, "PBEsol": -16.2, "RPBE": -15.5}, "log10 of δD, in cm³/s": {"100 °C": {"r²SCAN": -48.1, "PBEsol": -48.6, "RPBE": -44.2, "spread": 4.4}, "300 °C": {"r²SCAN": -34.5, "PBEsol": -34.8, "RPBE": -31.9, "spread": 2.9}, "400 °C": {"r²SCAN": -30.8, "PBEsol": -31.0, "RPBE": -28.6, "spread": 2.4}}, "limiting saddle, in r²SCAN": {"moving atoms": [{"element": "Al", "off the straight line": 0.4, "neighbours": {"Rh": "1 at 2.33, 1 at 2.35, 1 at 2.51"}, "Bader charge": 1.52}], "structure": {"elements, in order": "Al12Rh12Al19Rh20", "positions": [[2.1061, 0.8598, 6.5], [8.4246, -2.5795, 7.716], [10.5307, -0.8598, 8.932], [6.3184, 0.8598, 6.5], [4.2123, 2.5795, 7.716], [14.743, -0.8598, 8.932], [10.5307, 0.8598, 6.5], [8.4246, 2.5795, 7.716], [2.1061, -0.8598, 8.932], [14.743, 0.8598, 6.5], [4.2123, -2.5795, 7.716], [6.3184, -0.8598, 8.932], [10.5307, -1.7197, 6.5], [0.0, 0.0, 7.716], [10.5307, -3.4393, 8.932], [6.3184, 3.4393, 6.5], [4.2123, 0.0, 7.716], [6.3184, 1.7197, 8.932], [10.5307, 3.4393, 6.5], [8.4246, 0.0, 7.716], [10.5307, 1.7197, 8.932], [6.3184, -1.7197, 6.5], [12.6369, 0.0, 7.716], [6.3184, -3.4393, 8.932], [8.4352, -4.3339, 10.1251], [10.5287, -2.6295, 11.3993], [8.4161, -0.9223, 12.5704], [0.9265, 1.8822, 14.8711], [4.2061, 0.8233, 10.1045], [6.3011, 2.5416, 11.3886], [12.6725, -0.8881, 12.5464], [6.2426, 0.7621, 13.9071], [4.1465, 2.5477, 14.8484], [8.423, 0.8219, 10.1034], [10.5216, 2.5548, 11.3854], [8.4397, 4.2675, 12.5626], [10.5375, 0.8467, 13.8608], [8.3953, 2.4052, 14.9136], [12.6382, 0.8285, 10.1001], [6.3288, -2.608, 11.3983], [4.1967, -0.8924, 12.5492], [14.7886, 0.7937, 13.8718], [12.621, 2.5629, 14.8822], [8.4279, -1.7567, 10.15], [2.104, -0.0324, 11.3277], [8.4129, -3.481, 12.5551], [10.5825, -1.6774, 13.7157], [8.3726, 4.8993, 14.8733], [12.6384, -1.7424, 10.1345], [6.3213, -0.0322, 11.3325], [4.2115, 1.6762, 12.4854], [6.3, 3.3053, 13.7855], [4.0202, -0.0094, 14.7626], [8.4121, 3.3994, 10.1502], [10.53, -0.0132, 11.3201], [8.4024, 1.6518, 12.5107], [10.505, 3.3467, 13.7766], [8.4276, -0.0598, 14.8279], [4.218, -1.7559, 10.1442], [14.7506, -0.0227, 11.3422], [12.6375, 1.6716, 12.5036], [6.2813, -1.7869, 13.7706], [12.6738, 0.0012, 14.8382]]}}}, "across [01-1]": {"the hops in one period of r²SCAN's route, each in some orientation and sense": [2, 1], "limiting hop": {"r²SCAN": 2, "PBEsol": 2, "RPBE": 2}, "migration barrier, eV": {"r²SCAN": 2.91, "PBEsol": 2.9, "RPBE": 2.68, "spread": "0.23 eV, or 8% of their mean size"}, "activation energy, with its formation, eV": {"r²SCAN": 4.14, "PBEsol": 4.19, "RPBE": 3.71, "spread": "0.48 eV, or 12% of their mean size"}, "rates": {"r²SCAN unstable mode, i THz": 3.6, "r²SCAN Vineyard prefactor from form 1, in the fixed cell, THz": 90.0, "log10 of the passages over one such saddle each way, per second, over the number of defects in the lowest form": {"100 °C": {"r²SCAN": -25.4, "PBEsol": -25.3, "RPBE": -22.2, "spread": 3.2}, "300 °C": {"r²SCAN": -11.6, "PBEsol": -11.6, "RPBE": -9.6, "spread": 2.0}, "400 °C": {"r²SCAN": -7.8, "PBEsol": -7.8, "RPBE": -6.1, "spread": 1.7}}}, "log10 of the defect's own diffusion coefficient at 300 °C, in cm²/s": {"r²SCAN": -25.9, "PBEsol": -25.9, "RPBE": -23.9}, "log10 of δD, in cm³/s": {"100 °C": {"r²SCAN": -63.6, "PBEsol": -64.3, "RPBE": -57.8, "spread": 6.5}, "300 °C": {"r²SCAN": -44.1, "PBEsol": -44.5, "RPBE": -40.3, "spread": 4.2}, "400 °C": {"r²SCAN": -38.7, "PBEsol": -39.1, "RPBE": -35.5, "spread": 3.6}}, "limiting saddle, in r²SCAN": {"moving atoms": [{"element": "Al", "off the straight line": 1.42, "neighbours": {"Rh": "1 at 2.33, 1 at 2.37", "Al": "1 at 3.23"}, "Bader charge": 1.08}], "structure": {"elements, in order": "Al12Rh12Al19Rh20", "positions": [[2.1061, 0.8598, 6.5], [8.4246, -2.5795, 7.716], [10.5307, -0.8598, 8.932], [6.3184, 0.8598, 6.5], [4.2123, 2.5795, 7.716], [14.743, -0.8598, 8.932], [10.5307, 0.8598, 6.5], [8.4246, 2.5795, 7.716], [2.1061, -0.8598, 8.932], [14.743, 0.8598, 6.5], [4.2123, -2.5795, 7.716], [6.3184, -0.8598, 8.932], [10.5307, -1.7197, 6.5], [0.0, 0.0, 7.716], [10.5307, -3.4393, 8.932], [6.3184, 3.4393, 6.5], [4.2123, 0.0, 7.716], [6.3184, 1.7197, 8.932], [10.5307, 3.4393, 6.5], [8.4246, 0.0, 7.716], [10.5307, 1.7197, 8.932], [6.3184, -1.7197, 6.5], [12.6369, 0.0, 7.716], [6.3184, -3.4393, 8.932], [8.4272, -4.3225, 10.143], [10.5326, -2.618, 11.4088], [8.4051, -0.913, 12.5768], [2.1233, 0.7889, 13.8799], [4.2179, 0.8217, 10.109], [6.3162, 2.5213, 11.403], [12.6033, -0.9125, 12.577], [7.163, -1.6967, 15.854], [4.2341, 2.531, 14.8596], [8.4193, 0.8267, 10.1093], [10.5196, 2.5456, 11.3931], [8.421, 4.2591, 12.5704], [10.5253, 0.782, 13.8649], [8.3623, 2.5775, 14.8656], [12.6307, 0.8194, 10.1058], [6.3414, -2.6292, 11.3397], [4.2274, -0.878, 12.5407], [14.782, 0.7737, 13.8454], [12.6517, 2.5375, 14.8897], [8.4381, -1.7493, 10.1362], [2.1055, -0.0395, 11.3375], [8.4331, -3.4891, 12.5464], [10.5133, -1.796, 13.7824], [8.4379, 5.0348, 14.8533], [12.6331, -1.7518, 10.1424], [6.3242, -0.0333, 11.3338], [4.1978, 1.6683, 12.5021], [6.2889, 3.3532, 13.7419], [4.3257, -0.0481, 14.7884], [8.4216, 3.4194, 10.1368], [10.5293, -0.0297, 11.3374], [8.4393, 1.6793, 12.4958], [10.5676, 3.3496, 13.7928], [8.312, 0.0803, 14.7819], [4.2071, -1.761, 10.1431], [14.729, -0.0341, 11.3289], [12.6412, 1.6651, 12.5114], [6.2996, -1.825, 13.6929], [12.6485, -0.0206, 14.8523]]}}}}, "for reference, copper's vacancy on (111), calculated alike": {"migration barrier, eV": {"r²SCAN": 0.74, "PBEsol": 0.75, "RPBE": 0.63}, "activation energy, with its formation, eV": {"r²SCAN": 1.61, "PBEsol": 1.68, "RPBE": 1.35}}, "doubts": ["In r²SCAN the Rh vacancy on (211) forms for under 0.15 eV, so in equilibrium this face wouldn't stay as it was cut.", "Some of these results are doubtful; see the notes after them."], "notes_on_the_results": {"doubts": ["In r²SCAN the Al adatom on (211) forms for under 0.15 eV, so in equilibrium this face wouldn't stay as it was cut."]}, "run_times": ["r²SCAN relaxation of the crystal, and its stresses in each functional, in the DFT code (2 atoms): 15 s on 16 vCPUs (AMD EPYC).", "r²SCAN relaxation of the clean face in the DFT code (16 atoms): 15 s on 16 vCPUs (AMD EPYC).", "r²SCAN relaxation, 3 runs (63 to 64 atoms): 8 to 15 s each on one H100.", "r²SCAN single point, with a search for lower electronic states, in the DFT code, 5 runs (63 to 64 atoms): 17 to 26 s each on one H100.", "PBEsol single point, with a search for lower electronic states, in the DFT code, 5 runs (63 to 64 atoms): 15 to 18 s each on one H100.", "RPBE single point, with a search for lower electronic states, in the DFT code, 5 runs (63 to 64 atoms): 12 to 17 s each on one H100.", "r²SCAN vibrations in the DFT code (64 atoms): 55 s on one H100.", "search for forms and paths on a learned potential, 2 runs (63 atoms): 309 to 634 s each on 16 vCPUs (AMD EPYC, Intel Xeon).", "r²SCAN single points on proposed structures in the DFT code, 2 runs (63 atoms): 11 to 14 s each on one H100.", "r²SCAN climbing-image elastic band in the DFT code, 2 runs (63 atoms): 26 to 28 s each on one H100.", "r²SCAN vibrations, for some of the atoms, in the DFT code, 8 runs (63 atoms): 77 to 97 s each on one H100."]}